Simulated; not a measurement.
{"formula": "Ti5Al3", "space_group": "Cmmm", "property": "magnetic ground state among collinear orders", "method": {"name": "r²SCAN", "program": "dft", "known_error": "On metals with no moment on V to Ni or in an f shell in our tests, it told rightly whether a magnet has a net moment or is an antiferromagnet in 4 of 7, gave moments to 7 of 18 that have no magnetic order, and made weak magnets' moments several times too large. Its competing phases and elements may have used any of our builds. Put on one zero, their energies agreed within 0.13 meV per atom in nine of ten, but about one magnetic run in fifty ended in another state."}, "notes": ["The moments are spins alone, and a site's is that within a sphere whose radius is about 0.4 of its atom's shortest bond.", "A label such as Ti1 counts that element's sites, in the structure's order."], "caution": "Some of these results are doubtful; see the notes after them.", "values": {"magnetic_order": "antiferromagnetic", "kind_of_order_is_decided_in_this_method": false, "net_moment_μB_per_formula_unit": 0.0, "site_moments_μB": {"Ti1": [0.49, -0.49], "Ti2": [0.29, -0.29]}, "list_of_orders": [{"order": "the ground state's order (spins opposed in all of the Ti1–Ti2 pairs at 2.85 Å)", "energy_meV_per_magnetic_atom": -3.0}, {"order": "spins opposed in all of the Ti1–Ti3 pairs at 2.80 Å", "energy_meV_per_magnetic_atom": -1.0}, {"order": "no moments", "energy_meV_per_magnetic_atom": 0}]}, "structure": {"cell": {"a": 7.872, "b": 8.316, "c": 4.002}, "sites": [["Ti", "2a", 0, 0, 0], ["Ti", "4e", 0.25, 0.25, 0], ["Ti", "4j", 0, 0.235, 0.5], ["Al", "2b", 0.5, 0, 0], ["Al", "4h", 0.2572, 0, 0.5]], "relaxed_in": "r²SCAN", "starting_structure": "a calculated one from the Alexandria database"}, "ground_state": {"method": "r²SCAN", "program": "dft", "energy_above_hull_meV_per_atom": 43}, "notes_on_the_results": {"notes": ["By their coarse meshes of k-points, the list's energies can be several meV off.", "The magnetic order is undecided, since the lowest states are too close to rank with confidence. The values are for one of them. Spins are opposed in all of the Ti1–Ti2 pairs at 2.86 Å and in none of the Ti2–Ti2 pairs at 3.94 Å. Only some starts reach its moments, and DFT often gives such a metal moments that the real one lacks, so this one's may not be real.", "This is the lowest state found from 22 collinear starts. The list's distances and energies, per magnetic atom, are from rougher runs with fewer k-points, on the structure relaxed from parallel spins. With the two compared states relaxed and with the full k-points, this state lies 3.7 meV per magnetic atom below the state without moments. The atoms that count as magnetic here are 3/5 of the Ti."]}}